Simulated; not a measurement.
{"formula": "SnSe", "space_group": "Pnma", "property": "self-trapping of a carrier as a small polaron", "of": {"carrier": "hole"}, "method": {"name": "r²SCAN+rVV10 supercell at one k-point, searched from several distortions in PBEsol, with the carrier's self-interaction avoided by taking its energy from an orbital of the distorted, neutral cell and its forces from a run with a twentieth of it", "program": "VASP 6.6.1, with our DFT code for the permittivities", "known_error": "In 34 cases in oxides and halides, of which only three were free holes, it agreed with measurement on whether a carrier traps itself."}, "notes": ["A starting distortion around a single atom was calculated for Se and Sn.", "The values leave out spin–orbit coupling."], "caution": "The crystal's structure or ground state is in some doubt; see the notes after the results.", "values": {"trapping_energy_eV": 0.0}, "structure": {"cell": {"a": 11.528, "b": 4.121, "c": 4.577}, "sites": [["Sn", "4c", 0.1179, 0.25, 0.1162], ["Se", "4c", 0.3536, 0.25, 0.0145]], "relaxed_in": "r²SCAN+rVV10", "starting_structure": "a calculated one from the Open Quantum Materials Database"}, "ground_state": {"method": "r²SCAN+rVV10", "program": "our DFT code", "energy_above_hull_meV_per_atom": 0, "magnetic_order": "none"}, "notes_on_the_results": {"notes": ["The supercell has 48 atoms, and its images lie 10.0 Å apart. In that cell, at one mean-value k-point, away from Γ, VASP relaxed four starting distortions with PBEsol, in which none bound the hole, and then the likeliest of them with r²SCAN+rVV10. In r²SCAN+rVV10, at that k-point, the undistorted cell's highest filled orbital is 57% on Se and 43% on Sn, counting only what lies within spheres about the atoms.", "No self-trapped hole was found. From the likeliest starting structure it spread too far to count as localised in both functionals, even when the forces that it exerts on the atoms were artificially increased. So the trapping energy is given as 0. A large polaron, wider than the cell, isn't ruled out.", "The remaining notes are on the crystal's structure and ground state.", "The crystal's relaxation began in space group Pmc2_1 with 8 atoms in the primitive cell, and ended within 0.03 Å of the higher symmetry of space group Pnma.", "At its size, the gap in r²SCAN+rVV10 is typically 20 to 40% too narrow, by our tests, and can be under half the real one."]}, "run_times": {"this_property": ["Our DFT code, r²SCAN single point, 2 runs (8 atoms): 8 s (48 k-points) and 13 s (192 k-points) on 4 vCPUs (AMD EPYC).", "Our DFT code, r²SCAN single point with band energies, 3 runs (8 atoms, 48 k-points): from 11 s (bands at 27 k-points) to 17 s (bands at 50 k-points) on 4 vCPUs (AMD EPYC), summing to 45 s.", "Our DFT code, r²SCAN DFPT Γ-point phonons, permittivity and Born charges with their ground state (8 atoms, 100 k-points, 440-point k-mesh for the density and further k-points of its own for the field's response): 2.2 min on 16 vCPUs (AMD EPYC)."]}}